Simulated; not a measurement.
{"formula": "Au6ZnGa", "space_group": "P-1", "property": "optical response and colour of a metal", "method": {"name": "r²SCAN", "program": "dft", "known_error": "In our tests on 21 metals, its reflectance near 633 nm missed the measured one by 4 percentage points in the median, but by 19 to 28 in copper, TiN and AuAl₂, and in an earlier test by 38 in VN."}, "notes": ["The spectrum is that of independent particles, without local fields or spin–orbit coupling. The free electrons' damping isn't calculated, but taken as 0.1 eV. The transitions between bands are smeared by 0.1 eV, and their lifetimes, which would smooth peaks and dips, are left out.", "A reflectance is a flat surface's at normal incidence, and the colour is that of its mirror reflection in daylight. They and ε are means over polarisations. The film is free-standing and has that mean ε, and the sunlight is AM1.5G. The sphere is far smaller than the wavelength, and a value for a range is a mean over photon energy.", "r²SCAN puts the filled d bands of Au too high, so any transitions from them begin too low, in a true metal by some tenths of an eV.", "The lowest plasmon is taken as the first energy at which ε₁ rises through zero with an ε₂ under 2, or under 5 if that zero is sharp."], "structure": {"cell": {"a": 5.452, "b": 5.407, "c": 5.409, "alpha": 72.94, "beta": 71.85, "gamma": 75.77}, "sites": [["Au", "2i", 0.026, 0.748, 0.4844], ["Au", "2i", 0.2487, 0.5218, 0.9854], ["Au", "2i", 0.4979, 0.0038, 0.7498], ["Zn", "1a", 0, 0, 0], ["Ga", "1h", 0.5, 0.5, 0.5]], "relaxed_in": "r²SCAN", "starting_structure": "a calculated one from the Alexandria database"}, "values": {"unscreened_plasma_energy_of_free_electrons_eV": 6.77, "least_unscreened_plasma_energy_over_polarisations_eV": 6.32, "polarisation_of_plasmon_and_onset": "in the direction in which the crystal conducts best", "lowest_plasmon_eV": null, "interband_onset_eV": null, "reflectance_percent": {"450 nm": 73, "550 nm": 79, "633 nm": 80, "650 nm": 80}, "permittivity_at_633_nm": {"ε1": -23, "ε2": 17}, "interband_ε2": {"0.5 eV": 79, "0.75 eV": 68, "1 eV": 52, "1.25 eV": 42, "1.5 eV": 30, "2 eV": 15, "3 eV": 5.4, "5 eV": 5.4}, "plasmonic_quality_−ε1/ε2_at_633_nm": 1.4, "colour_CIELAB": {"L*": 91, "a*": -1, "b*": 4, "C*": 5}, "sunlight_absorbed_by_an_opaque_piece_percent": 22, "daylight_through_a_10_nm_film_percent": 25, "width_of_hyperbolic_range_eV": 0.0, "absorption_of_a_small_sphere_in_water_um2_per_um3": {"400 to 700 nm": 17, "700 to 1350 nm": 2.3}, "mean_interband_ε2_from_800_to_2500_nm": 52}, "ground_state": {"method": "r²SCAN", "program": "dft", "energy_above_hull_meV_per_atom": 72, "magnetic_order": "none"}, "notes_on_the_results": {"notes": ["The free electrons' plasma energy is 6.77 eV (7.0 at 55° from a, 6.9 at 39° from c and 6.3 at 37° from b). The plasmon is given for light polarised in the direction in which the crystal conducts best. That polarisation's ε₁ first rises through zero at 10.82 eV, but with an ε₂ of 2.0 that is too damped to count as a plasmon. With such a loss a zero counts only if its width is under a fifth of its energy, and this one's width is more than that energy. That polarisation has no plasmon up to 23 eV.", "For light polarised in the direction in which the crystal conducts best, the ε₂ of the transitions between bands is already over 1 at 0.3 eV, the lowest energy that is looked at, so no onset is given.", "The absorption of a small sphere of it in water has no strong, clear peak between 0.5 and 5 eV, but rises to 83 μm² per μm³ by 5 eV. The sphere's plasmon needs ε₁ near −3.5 and a small ε₂."]}, "run_times": {"this_property": ["r²SCAN single point with independent-particle optics (8 atoms, 441 k-points, 115 bands, k·p interpolation between the k-points): 1.7 min on 16 vCPUs (Intel Xeon)."]}}